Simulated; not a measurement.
{"formula": "SrCaTi2N4", "space_group": "P4mm", "property": "effective masses", "method": {"name": "r²SCAN without spin–orbit coupling or phonons, as the bare bands' conductivity masses, averaged over each edge's carriers at 300 K", "program": "The DFT code and BoltzTraP2 26.3.1", "known_error": "In our tests against HSE06 with spin–orbit coupling, r²SCAN's mean masses were 8% off for the electrons of 12 semiconductors and 13% off for the holes of nine, which were mostly too light."}, "notes": ["A carrier's mass is the harmonic mean over directions.", "The distance to the next band is the least at one k-point, among the states within 0.1 eV of the edge.", "Values are capped at 50 mₑ. A heavier mass is only rough, and the interpolation's noise can make it far too light.", "The remaining notes are on the crystal's structure and ground state.", "The gap in r²SCAN is typically 20 to 30% too narrow, by our tests."], "values": {"electron_mass_mₑ": 0.34, "electron_masses_by_direction_mₑ": {"in the ab plane": 0.23, "along c": "over 50"}, "electron_density_of_states_mass_mₑ": 1.1, "effective_density_of_conduction_states_at_300_K_per_cm3": 2.9e+19, "conduction_bottom_at": "Γ", "distance_to_the_next_conduction_band_eV": 1.7, "hole_mass_mₑ": 0.58, "hole_masses_by_direction_mₑ": {"in the ab plane": 0.42, "along c": 2.5}, "hole_density_of_states_mass_mₑ": 1.4, "effective_density_of_valence_states_at_300_K_per_cm3": 4e+19, "valence_top_at": "Γ", "distance_to_the_next_valence_band_eV": 0.0}, "structure": {"cell": {"a": 3.834, "c": 7.605}, "sites": [["Sr", "1a", 0, 0, 0], ["Ca", "1b", 0.5, 0.5, 0.3117], ["Ti", "1a", 0, 0, 0.5708], ["Ti", "1b", 0.5, 0.5, 0.7496], ["N", "1a", 0, 0, 0.3311], ["N", "1b", 0.5, 0.5, 0.9914], ["N", "2c", 0.5, 0, 0.6618]], "relaxed_in": "r²SCAN", "starting_structure": "a calculated one from the Open Quantum Materials Database"}, "ground_state": {"method": "r²SCAN", "program": "dft", "energy_above_hull_meV_per_atom": 10, "magnetic_order": "none"}, "notes_on_the_results": {"notes": ["Electrons, whose edge lies at Γ: 0.23 mₑ in the ab plane and 4400 along c, with a harmonic mean of 0.34. Their density-of-states mass, with all bands and valleys, is 1.10 mₑ. At the edge's own wavevector, the next band lies 1.75 eV higher. Among the states within 0.1 eV of the edge, that vertical distance falls to about 1.70 eV.", "Two bands meet at the valence top."]}, "run_times": {"this_property": ["r²SCAN single point with band energies, 5 runs (8 atoms, 72 k-points): from 9 s (bands at 2 k-points) to 38 s (bands at 243 k-points) on 4 vCPUs (AMD EPYC), summing to 1.9 min.", "r²SCAN single point with band energies, 2 runs (8 atoms, 72 k-points, bands at 320 k-points): 12 to 13 s each on 16 vCPUs (AMD EPYC).", "BoltzTraP2, band interpolation and Boltzmann transport (8 atoms, 3 bands, 731 irreducible k-points): 28 s on 4 vCPUs (AMD EPYC).", "Together these used 16 vCPU-minutes."]}}